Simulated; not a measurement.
{"layers_of": "cod", "formula": "C8H12", "series": "Only the coverage changes.", "abbreviations": {"cod": "1,5-cyclooctadiene, C8H12"}, "face": "Ir(211)", "about": "Part of a network of reactions for the thermal atomic layer deposition of Ir on itself. The slab was cut from the crystal at rev-vdW-DF2's lattice (a = 3.859 Å), and is 8.5 Å thick, with its lowest 50% of atoms held. It has (111) terraces three atoms wide, between (100) steps. In rev-vdW-DF2's tests of this slab with Cl, CO and an adatom, a finer k-mesh than the energies' moved an energy of adsorption by up to 0.008 eV (0.4%), a wider cell (where the site was the same) by 0.009 eV (0.5%), and more held layers by 0.02 eV (1.2%), where the percentages are of those energies' mean size.", "method": "Plane-wave PAW DFT in our DFT code. rev-vdW-DF2 made the structures and vibrations, from starts that learned potentials proposed, and r²SCAN+rVV10, optB88-vdW and RPBE are single points on those structures. optB88-vdW is close kin to rev-vdW-DF2, so their agreement shows little. RPBE has no dispersion, so it binds large fragments too weakly, to the slab and to each other. A star marks what is adsorbed. Energies are electronic, with no zero-point energy unless they say so. PET-MAD ran with D3 dispersion. The slab is Ir72, with its lowest 36 atoms held, in a cell of 1.09 nm² by 27.5 Å, with a dipole correction. Its k-mesh is 2×2 shifted for structures and 3×3 shifted for energies, which are extrapolated from a Gaussian smearing of 0.2 eV. Each energy had a search for lower electronic states. rev-vdW-DF2's also tested for a magnet, and the other methods have spin only where it found one. Each layer is the lowest that was found with every copy whole and touching the slab, and with no atom of the slab over about 1.8 Å from its site. It has to repeat with the cell, so an order that doesn't fit is missed. Copies may not come within bonding distance, of about 1.25 single bonds, except by metal, Si or B atoms, or as bare P. Nothing here tests a layer against breaking up, or against a compound of the film. The cell holds only a few copies, and some counts can't pack evenly in it. So where the binding jumps, and by how much, depends on the cell as well as on the ligand. ", "known_errors": ["Against 9 binding energies of H, O and small molecules on Ru, Rh and Ir, derived from measurements, the mean absolute error was 0.33 eV (29% of the mean size) in rev-vdW-DF2, 0.49 (43%) in r²SCAN+rVV10, 0.33 (29%) in optB88-vdW and 0.29 (25%) in RPBE. In rev-vdW-DF2, all of them were too strong. RPBE's error is mostly that of NH₃ and two alkanes, which it binds too weakly or not at all. In rev-vdW-DF2, 7 differences between them of over 0.2 eV (0.61 on average) were 25% off, and 100% had the right sign. So rev-vdW-DF2 missed our pass mark (0.2 eV and 25%, with differences under 50% off and 85% right in sign). Trends between faces are barely tested. No measured case had a halogen, a precursor or a large ligand, or was on Mo or a compound.", "Against the 7 densest layers seen in vacuum on Ru and Rh, the mean absolute error was 0.10 of a layer (17% of the mean size) in rev-vdW-DF2, 0.14 (23%) in r²SCAN+rVV10, 0.10 (17%) in optB88-vdW and 0.08 (14%) in RPBE. Ours end where one more molecule binds by under 30 kT, partly at assumed temperatures, and Cl's and Br's were 56% and 31% too dense in rev-vdW-DF2, though slow sticking may limit the measured ones. Against 2 measured falls of binding with coverage on Ru, the mean absolute error was 0.18 eV (41% of the mean size) in rev-vdW-DF2, 0.15 (34%) in r²SCAN+rVV10, 0.18 (40%) in optB88-vdW and 0.07 (16%) in RPBE. So rev-vdW-DF2 met our pass mark (20% in the layers, and 0.2 eV and 50% in the falls). No measured case was of a large ligand, or on Mo or a compound.", "For 42 random fragments and faces, a search twice as long from another seed differed by 0.010 eV a copy on average over 216 counts (4% of their mean change with coverage), and 0.24 at worst, where no atom of the slab had moved by over 0.8 Å. Where one had, it was 0.037 eV a copy on average over 69 counts (11% of their mean change with coverage), and 0.23 at worst.", "In 54 random cases with no spin in the narrower cells, VASP's r²SCAN+rVV10 gave the changes in a copy's mean energy with coverage within 0.011 eV of this program's on average (2.4% of their mean size), and 0.05 eV at worst."], "search": "At each count the learned potential PET-MAD began 64 to 96 relaxations, of ordered and random arrangements and of changes to the lowest. Another learned potential also ranked the lowest, with short anneals. DFT relaxed up to 4 of each count, and a lower one may exist.", "reaction": "cod(g) → cod*", "how_to_read": "A further copy's energy is the mean for those added since the row before. Structures have z from the clean slab's highest atom, and leave out H. Distances between copies leave out H.", "clean_face_in_rev-vdW-DF2": {"sides_Å": [[10.57, 0.0], [-2.11, 10.35]], "repeats_of_its_smallest_cell": 6, "work_function_eV": 5.53, "highest_atoms_Å": "Ir 5.99 0.87 -2.24; Ir 5.99 9.50 -2.24; Ir 3.88 2.59 -2.25; Ir 8.11 7.77 -2.24; Ir -0.35 6.05 -2.25; Ir 1.77 4.32 -2.24; Ir 0.00 8.63 -1.35; Ir 2.11 6.90 -1.35; Ir 0.00 0.00 -1.35; Ir 4.23 5.18 -1.35; Ir 6.34 3.45 -1.35; Ir 8.45 1.72 -1.35; Ir 2.45 9.48 -0.72; Ir 4.57 7.75 -0.72; Ir 2.45 0.85 -0.72; Ir 6.68 6.03 -0.72; Ir 8.79 4.30 -0.72; Ir 0.34 2.57 -0.72; Ir 4.87 1.65 0.00; Ir 6.98 -0.08 0.00; Ir 2.76 3.38 0.00; Ir 6.98 8.55 0.00; Ir -1.47 6.83 0.00; Ir 0.64 5.10 0.00"}, "layers": [{"copies": 1, "per_nm²": 0.9, "each_further_copy_eV": {"rev-vdW-DF2": -3.26, "r²SCAN+rVV10": -3.78, "optB88-vdW": -3.17, "RPBE": -1.5, "range": "2.28 eV, 78% of their mean size (0.61 eV without RPBE)", "signs": "agree"}, "in_rev-vdW-DF2": {"copies_by_their_bonds": {"C to 1 Ir (×4)": 1}, "bonds_to_the_slab_Å": {"C–Ir": "2.17 to 2.19"}, "mean_bader_charge_e": -0.02, "work_function_eV": 4.45, "largest_move_of_a_slab_atom_Å": 0.11, "structure_Å": "C 3.68 4.27 1.88; C 3.01 3.06 2.23; C 1.81 2.91 3.15; C 0.39 3.19 2.65; C 0.01 4.55 2.11; C 0.72 5.79 2.16; C 2.02 6.07 2.89; C 3.37 5.69 2.28"}}, {"copies": 2, "per_nm²": 1.8, "each_further_copy_eV": {"rev-vdW-DF2": -2.73, "r²SCAN+rVV10": -3.25, "optB88-vdW": -2.7, "RPBE": -0.57, "range": "2.68 eV, 116% of their mean size (0.55 eV without RPBE)", "signs": "agree"}, "mean_of_all_copies_eV": {"rev-vdW-DF2": -2.99, "r²SCAN+rVV10": -3.51, "optB88-vdW": -2.93, "RPBE": -1.03}, "in_rev-vdW-DF2": {"copies_by_their_bonds": {"C to 1 Ir (×4)": 2}, "bonds_to_the_slab_Å": {"C–Ir": "2.15 to 2.20"}, "to_the_nearest_other_copy_Å": "3.32", "mean_bader_charge_e": -0.12, "work_function_eV": 3.91, "largest_move_of_a_slab_atom_Å": 0.11, "structure_Å": "C 3.71 4.11 1.90; C 2.88 3.01 2.26; C 1.72 3.09 3.24; C 0.32 3.54 2.81; C 0.06 4.87 2.16; C 0.93 6.00 2.08; C 2.25 6.12 2.83; C 3.56 5.55 2.28; C 7.96 9.34 1.88; C 7.17 8.21 2.26; C 6.01 8.25 3.24; C 4.60 8.66 2.80; C 4.30 9.99 2.16; C 5.12 11.15 2.09; C 6.44 11.31 2.83; C 7.75 10.78 2.26"}}, {"copies": 3, "per_nm²": 2.7, "each_further_copy_eV": {"rev-vdW-DF2": -1.28, "r²SCAN+rVV10": -1.46, "optB88-vdW": -1.44, "RPBE": 0.24, "range": "1.70 eV, 154% of their mean size (0.18 eV without RPBE)", "signs": "differ, but only by RPBE's"}, "mean_of_all_copies_eV": {"rev-vdW-DF2": -2.42, "r²SCAN+rVV10": -2.83, "optB88-vdW": -2.43, "RPBE": -0.61}, "in_rev-vdW-DF2": {"copies_by_their_bonds": {"C to 1 Ir; C to 2 Ir; H to 1 Ir": 1, "C to 1 Ir (×4)": 1, "C to 1 Ir (×2)": 1}, "bonds_to_the_slab_Å": {"C–Ir": "2.12 to 2.26", "H–Ir": "1.84"}, "to_the_nearest_other_copy_Å": "3.18 to 3.69", "mean_bader_charge_e": -0.13, "work_function_eV": 4.0, "largest_move_of_a_slab_atom_Å": 0.13, "structure_Å": "C 7.59 8.93 4.34; C 6.79 7.85 4.41; C 7.16 6.40 4.19; C 7.28 6.00 2.69; C 8.48 6.71 2.12; C 8.39 8.10 1.72; C 9.24 9.14 2.44; C 9.05 8.97 3.97; C 0.21 4.51 2.16; C 0.98 5.72 2.19; C 2.27 5.95 2.94; C 3.61 5.59 2.32; C 3.84 4.19 1.83; C 3.14 2.99 2.18; C 1.98 2.82 3.16; C 0.56 3.15 2.71; C 6.38 0.07 5.13; C 6.91 1.28 4.92; C 6.51 2.23 3.83; C 7.26 2.05 2.48; C 7.57 0.62 2.08; C 6.68 -0.49 2.21; C 5.30 -0.40 2.80; C 5.30 -0.63 4.33"}}, {"copies": 4, "per_nm²": 3.7, "each_further_copy_eV": {"rev-vdW-DF2": 1.07, "r²SCAN+rVV10": 0.98, "optB88-vdW": 0.73, "RPBE": 3.74, "range": "3.01 eV, 185% of their mean size (0.34 eV without RPBE)", "signs": "agree"}, "mean_of_all_copies_eV": {"rev-vdW-DF2": -1.55, "r²SCAN+rVV10": -1.88, "optB88-vdW": -1.64, "RPBE": 0.48}, "in_rev-vdW-DF2": {"copies_by_their_bonds": {"C to 1 Ir (×2)": 4}, "bonds_to_the_slab_Å": {"C–Ir": "2.12 to 2.19"}, "to_the_nearest_other_copy_Å": "3.22 to 3.36", "mean_bader_charge_e": -0.13, "work_function_eV": 4.27, "largest_move_of_a_slab_atom_Å": 0.15, "structure_Å": "C 5.16 2.20 5.14; C 5.92 3.25 4.80; C 5.54 4.26 3.76; C 5.85 3.89 2.28; C 5.82 2.41 1.95; C 4.72 1.56 2.28; C 3.57 2.09 3.07; C 3.80 1.86 4.59; C -1.64 7.99 5.23; C -0.98 9.10 4.83; C -0.66 9.82 3.55; C -1.19 9.42 2.17; C -0.71 8.06 1.78; C -1.36 6.89 2.26; C -2.64 6.95 3.03; C -2.42 6.91 4.55; C -0.66 2.03 4.48; C 0.32 2.84 4.91; C 0.52 4.26 4.46; C 1.05 4.49 3.02; C 0.15 4.07 1.86; C 0.04 2.60 1.55; C -1.30 2.04 2.00; C -1.66 2.42 3.45; C 2.68 8.43 4.41; C 3.86 8.80 4.94; C 5.21 8.68 4.31; C 5.42 9.60 3.08; C 4.56 9.20 1.89; C 4.49 7.73 1.58; C 3.35 6.98 2.29; C 2.34 7.83 3.08"}}], "denser_layers": "The search stopped once further copies bound over 3.5 eV more weakly than a lone one on PET-MAD. Beyond 3 in the cell further copies are unbound against cod(g) in every method, so those rows are forced packings. A real layer may saturate well before that.", "whether_the_methods_agree_on_further_copies": {"margin_eV": 0.05, "on_each_member's_sign": {"agree": 3, "disagree": 1}, "on_each_pair's_order": {"agree": 6, "disagree": 0}}, "run_times": ["a search for a fragment's layers with the learned potential PET-MAD (192 atoms): 2,817 s on 16 vCPUs (AMD EPYC).", "anneals by molecular dynamics, and relaxations with a learned potential, and not DFT, 4 runs (92 to 152 atoms): 86 to 156 s each on one shared H100.", "relaxations with a learned potential, and not DFT, 4 runs (92 to 152 atoms): 2 to 3 s each on one shared H100.", "rev-vdW-DF2 relaxation of a slab in our DFT code, 16 runs (72 to 152 atoms): 37 to 536 s each on 16 vCPUs (AMD EPYC).", "rev-vdW-DF2 single point on a slab in our DFT code, with a search for lower electronic states, 6 runs (72 to 152 atoms): 43 to 651 s each on 16 vCPUs (AMD EPYC).", "r²SCAN+rVV10 single point on a slab in our DFT code, with a search for lower electronic states, 5 runs (72 to 152 atoms): 187 to 335 s each on 16 vCPUs (AMD EPYC).", "optB88-vdW single point on a slab in our DFT code, with a search for lower electronic states, 5 runs (72 to 152 atoms): 76 to 106 s each on 16 vCPUs (AMD EPYC).", "RPBE single point on a slab in our DFT code, with a search for lower electronic states, 5 runs (72 to 152 atoms): 53 to 95 s each on 16 vCPUs (AMD EPYC)."]}